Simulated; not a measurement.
{"formula": "CsNpO2(CO3)", "space_group": "P6_3/mmc", "property": "effective masses", "method": {"name": "r²SCAN without spin–orbit coupling or phonons, as the bare bands' conductivity masses, averaged over each edge's carriers at 300 K", "program": "The DFT code and BoltzTraP2 26.3.1"}, "notes": ["A carrier's mass is the harmonic mean over directions.", "The distance to the next band is the least at one k-point, among the states within 0.1 eV of the edge.", "The masses are averaged over magnetic domains.", "The moments are held in their order, which a real crystal may have lost at 300 K. Another order, even of nearly the same energy, can halve or double a heavy mass.", "Values are capped at 50 mₑ. A heavier mass is only rough, and the interpolation's noise can make it far too light.", "In reality an actinide's 5f bands are much changed by spin–orbit coupling and by correlation, which are left out, so the figures for any edge that is made of them are only a rough guide.", "The remaining notes are on the crystal's structure and ground state.", "A partly filled 5f shell has several states in r²SCAN, and a calculation can end in one that is up to 0.1 eV per atom above the lowest, with another gap and another ranking of the magnetic orders.", "The ground state's moments on neptunium are the spins alone, without the orbital moments that spin–orbit coupling brings. The real moments on neptunium, and their order, may be quite different, or they may vanish.", "r²SCAN puts the filled 5f levels of neptunium too high and the empty ones too low, so the real gap may be much wider than r²SCAN's, as it was by 1.5 to 2 eV in our tests of three dioxides.", "r²SCAN can choose the wrong magnetic order, or give one to a crystal that really has none."], "caution": "Some of these results are doubtful; see the notes after them.", "structure": {"cell": {"a": 5.132, "c": 12.137}, "sites": [["Cs", "2a", 0, 0, 0], ["Np", "2c", "1/3", "2/3", 0.25], ["C", "2d", "1/3", "2/3", 0.75], ["O", "4f", "1/3", "2/3", 0.1], ["O", "6h", 0.8111, 0.6222, 0.25]], "relaxed_in": "r²SCAN", "starting_structure": "a guess, made by putting other elements into another crystal's structure, and relaxing or resizing it with learned potentials"}, "values": {"electron_mass_mₑ": "over 50", "electron_masses_by_direction_mₑ": {"in the ab plane": 34, "along c": "over 50"}, "electron_density_of_states_mass_mₑ": 22, "effective_density_of_conduction_states_at_300_K_per_cm3": 2.7e+21, "distance_to_the_next_conduction_band_of_its_spin_eV": 0.0, "hole_mass_mₑ": "over 50", "hole_masses_by_direction_mₑ": {"in the ab plane": 37, "along c": "over 50"}, "hole_density_of_states_mass_mₑ": 27, "effective_density_of_valence_states_at_300_K_per_cm3": 3.5e+21, "distance_to_the_next_valence_band_of_its_spin_eV": 0.0}, "ground_state": {"method": "r²SCAN", "program": "dft", "energy_above_hull_meV_per_atom": 0, "magnetic_order": "antiferromagnetic", "kind_of_order_is_decided_in_this_method": false}, "notes_on_the_results": {"notes": ["Electrons: 34.4 mₑ in the ab plane and 47000 along c, with a harmonic mean of 52. Their density-of-states mass, with all bands and valleys, is 22.5 mₑ. Two bands of one spin meet at the edge, to within 5 meV.", "Holes: 37.0 mₑ in the ab plane and 68000 along c, with a harmonic mean of 55. Their density-of-states mass, with all bands and valleys, is 27.0 mₑ. Two bands of one spin meet at the edge, to within 5 meV.", "The gap of these bands, 1.74 eV, is well under HSE06's, 4.05, so their edges may be other states than the real ones, or have other shapes.", "The magnetic cell is twice as large as the crystal's primitive cell. That folds the bands, so the next band can be the same one, brought from another wavevector.", "The remaining notes are on the crystal's structure and ground state.", "The magnetic order is undecided, since the lowest states are too close to rank with confidence.", "The gap depends on the order: in r²SCAN and on the same k-points, another state, with a net moment of 2.0 μB per formula unit, has a gap that is 0.12 eV narrower.", "In its magnetic order, a distortion strains the crystal by up to 0.4% and shifts atoms by up to 0.03 Å, which is averaged out in the structure that is given."], "on_the_method": {"known_error": "We have no test on magnets or on bands as narrow as its electrons' and holes', whose masses depend strongly on the functional, and whose real carriers often hop as small polarons."}}, "run_times": {"this_property": ["r²SCAN single point with band energies, 5 runs (32 atoms, 80 k-points, spin-polarised): from 44 s (bands at 1 k-point) to 20 min (bands at 320 k-points) on 16 vCPUs, summing to 38 min.", "BoltzTraP2, band interpolation and Boltzmann transport (32 atoms, 16 bands, 40 irreducible k-points): 7 s on 4 vCPUs (AMD EPYC).", "Together these used 10 vCPU-hours."]}}